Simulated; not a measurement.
{"formula": "CaLaAgSe3", "space_group": "P2_1/m", "property": "relaxed structure and formation energy", "method": {"name": "r²SCAN+rVV10", "program": "dft"}, "notes": ["The hull is built from a list of measured and predicted phases of these elements, in the same method. Most of those were relaxed by a learned potential and then loosely by DFT, which in a few left the potential's cell as it was.", "In our tests the cohesive energies of 22 transition metals missed by 0.4 eV per atom on average, and a compound carries its elements' errors in proportion.", "A label such as Se1 counts that element's sites, in the structure's order.", "Our list of phases has no other structure of this formula, so none was compared.", "r²SCAN+rVV10 puts Cu's and Ag's filled d levels too high, so such a compound's gap is typically 0.6 to 1.1 eV too narrow, and can close."], "caution": "Some of these results are doubtful; see the notes after them.", "structure": {"cell": {"a": 8.486, "b": 4.165, "c": 9.228, "beta": 101.42}, "sites": [["Ag", "2e", 0.0893, 0.25, 0.0773], ["Ca", "2e", 0.1843, 0.25, 0.732], ["La", "2e", 0.6735, 0.25, 0.6779], ["Se", "2e", 0.0833, 0.25, 0.364], ["Se", "2e", 0.5839, 0.25, 0.3421], ["Se", "2e", 0.7493, 0.25, 1.0081]], "relaxed_in": "r²SCAN+rVV10", "before_relaxation": {"source": "a calculated one from the Open Quantum Materials Database", "space_group": "P2_1/m", "cell": {"a": 8.196, "b": 4.17, "c": 9.733, "beta": 101.48}, "sites": [["Ag", "2e", 0.0898, 0.25, 0.0827], ["Ca", "2e", 0.2148, 0.25, 0.7747], ["La", "2e", 0.6882, 0.25, 0.6671], ["Se", "2e", 0.0538, 0.25, 0.346], ["Se", "2e", 0.5811, 0.25, 0.3464], ["Se", "2e", 0.729, 0.25, 0.9848]]}}, "values": {"formation_energy_eV_per_atom": -1.714, "energy_above_hull_meV_per_atom": 87, "cohesive_energy_eV_per_atom": 4.67, "band_gap_eV": 1.15, "gap_is_direct": true, "least_direct_gap_eV": 1.15, "density_g_per_cm3": 5.44, "volume_Å3_per_atom": 26.64, "magnetic_order": "none", "dimensions_of_bonding": 3, "is_polar": false, "nearest_neighbours_Å": {"Ag–Se": 2.66, "La–Se": 2.99, "Ca–Se": 3.03}, "neighbours": {"Ag": "4 Se (1 at 2.66, 2 at 2.69 and 1 at 2.83 Å), 2 Ag at 2.79 Å, 2 La at 3.42 Å and 1 Ca at 3.44 Å", "Ca": "7 Se at 3.03 to 3.33 Å and 1 Ag at 3.44 Å", "La": "6 Se at 2.99 to 3.04 Å and 2 Ag at 3.42 Å [LaSe₆ octahedron, angles 85 to 97°]", "Se1": "1 Ag at 2.66 Å, 2 La at 3.01 Å and 3 Ca (2 at 3.08 and 1 at 3.33 Å)", "Se2": "3 La (2 at 3.00 and 1 at 3.04 Å) and 2 Ca at 3.03 Å", "Se3": "3 Ag (2 at 2.69 and 1 at 2.83 Å), 1 La at 2.99 Å and 2 Ca at 3.14 Å"}, "lowest_mixture_of_other_formulas": [{"formula": "La10Se19", "space_group": "P4_2/n", "share_of_atoms": 0.483, "formation_energy_eV_per_atom": -2.102, "structure_is_from": "the Materials Project"}, {"formula": "CaSe", "space_group": "Fm-3m", "share_of_atoms": 0.333, "formation_energy_eV_per_atom": -2.337, "structure_is_from": "the Materials Project"}, {"formula": "Ag", "share_of_atoms": 0.133}, {"formula": "Ag2Se", "space_group": "P2_12_12_1", "share_of_atoms": 0.05, "formation_energy_eV_per_atom": -0.125, "structure_is_from": "the Materials Project"}], "energy_above_that_mixture_meV_per_atom": 87}, "notes_on_the_results": {"notes": ["DFT reaches this structure both by itself and after a learned potential has taken the relaxation's first steps. No distortion of lower symmetry was looked for, except any that an order of spins or orbitals brings, so the crystal may be unstable against one.", "The crystal's relaxation moved far from the starting structure.", "Through its 4 Se, Ag shares edges with 2 Ag, 3 Ca and 2 La, and corners with 2 Ag (Ag–Se–Ag 101°), 3 Ca and 1 La. Through its 7 Se, Ca shares faces with 2 Ca, edges with 3 Ag, 2 Ca and 4 La, and corners with 3 Ag and 6 La. Through its 6 Se, La shares edges with 2 Ag, 4 Ca and 4 La, and corners with 1 Ag and 6 Ca.", "The formation energy is relative to fcc Ag, fcc Ca, double hcp La and trigonal Se.", "No moments survive from a start with parallel spins.", "The band gap is direct, at the zone-boundary point k = (0, 0, 0.5). Here k is in the reciprocal axes of the conventional cell."], "on_the_method": {"known_error": "On compounds with a large volume per atom in our tests, it missed measured formation enthalpies by 0.06 eV per atom and volumes by 1.7% on average. Its competing phases and elements may have used any of our builds. Put on one zero, their energies agreed within 0.13 meV per atom in nine of ten, but about one magnetic run in fifty ended in another state."}}, "run_times": {"relaxation_and_ground_state": ["The learned potential PET-MAD, first guess at the structure, which DFT may not use (12 atoms): 16 s on 4 vCPUs (AMD EPYC).", "r²SCAN+rVV10 single point, 2 runs (12 atoms, spin-polarised): 21 s (30 k-points) and 25 s (36 k-points) on 4 vCPUs (AMD EPYC).", "r²SCAN+rVV10 single point (12 atoms, 120 k-points): 10 s on 16 vCPUs (AMD EPYC).", "r²SCAN+rVV10 relaxation, 2 runs (12 atoms): 10 s (36 k-points, 6 steps) and 12 s (24 k-points, 7 steps) on 16 vCPUs (AMD EPYC).", "r²SCAN+rVV10 single point with band energies (12 atoms, 36 k-points, bands at 85 k-points): 12 s on 16 vCPUs (AMD EPYC).", "r²SCAN+rVV10 single point with band energies (12 atoms, 36 k-points, bands at 24 k-points): 24 s on 4 vCPUs (AMD EPYC).", "Together these used 17 vCPU-minutes."]}}